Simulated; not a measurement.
{"formula": "FeGe4P4", "space_group": "P1", "property": "Pockels effect", "method": {"name": "r²SCAN perturbation theory for χ⁽²⁾, the Raman tensors, the Born charges and the vibrations at Γ, in a clamped cell at 0 K and at low optical frequency", "program": "The DFT code, with our own scripts for combining those by Veithen, Gonze and Ghosez's formula", "known_error": "In our tests on three crystals whose gaps in r²SCAN are under 1.5 eV, CdSe's r was 0.9 times the measured one, GaAs's 1.4 times, and CuCl's had the wrong sign."}, "notes": ["r is in Voigt's notation, with x along a and y in the plane of a and b. Symmetry gives the entries that aren't listed, and all change sign in the inverted crystal.", "Each largest value is over all polarisations of the light and directions of the field. The field's sense, which isn't given, is the one that makes r positive, and its parts' signs follow that.", "A field E changes the refractive index n by −n³rE/2.", "The electrons' and the ions' parts are given for the six largest entries only.", "The remaining notes are on the crystal's structure and ground state.", "r²SCAN puts the magnetic metals Cr, Fe and Co too low in energy beside many of their compounds, so one that has been made can seem unstable, most of all where that element is among its competing phases."], "structure": {"cell": {"a": 5.015, "b": 5.696, "c": 6.232, "alpha": 85.43, "beta": 68.57, "gamma": 70.45}, "sites": [["Fe", "1a", 0, 0, 0], ["Ge", "1a", 0.2385, 0.3273, 0.4275], ["Ge", "1a", 0.3456, 0.5839, 0.8851], ["Ge", "1a", 0.6757, 0.7654, 0.2153], ["Ge", "1a", 0.8419, 0.963, 0.6921], ["P", "1a", 0.1503, 1.0018, 0.3008], ["P", "1a", 0.3185, 0.2039, 0.7722], ["P", "1a", 0.6429, 0.3807, 0.1135], ["P", "1a", 0.761, 0.6288, 0.5624]], "relaxed_in": "r²SCAN", "starting_structure": "a calculated one from the Alexandria database"}, "values": {"largest_r_pm_per_V": 3.21, "largest_n3r_pm_per_V": 211, "largest_n3r_over_the_permittivity_along_the_field_pm_per_V": 11.2, "of_the_largest_r": {"light_polarised": "at θ = 71° from z and φ = 55° from x", "field": "at θ = 71° from z and φ = 56° from x", "electrons_part_pm_per_V": 2.68, "ions_part_pm_per_V": 0.53, "clamped_permittivity_along_the_field": 18.8, "vibrations_that_give_most": [{"frequency_cm-1": 260, "part_pm_per_V": 0.28, "kinetic_energy": "71% on Fe and 24% on Ge"}, {"frequency_cm-1": 272, "part_pm_per_V": 0.13, "kinetic_energy": "58% on Fe, 25% on Ge and 17% on P"}, {"frequency_cm-1": 380, "part_pm_per_V": -0.12, "kinetic_energy": "83% on P and 17% on Ge"}]}, "r_pm_per_V": {"r22": 2.47, "r11": 1.46, "r33": 1.03, "r12": 1.01, "r32": 0.91, "r61": 0.82, "r43": 0.53, "r21": 0.5, "r62": 0.46, "r23": 0.45, "r51": 0.37, "r31": 0.32, "r63": 0.31, "r52": 0.3, "r13": 0.29, "r42": 0.29, "r41": 0.24, "r53": 0.1}, "electrons_parts_pm_per_V": {"r22": 1.94, "r11": 1.11, "r33": 0.82, "r12": 0.62, "r32": 0.48, "r61": 0.61}, "ions_parts_pm_per_V": {"r22": 0.53, "r11": 0.35, "r33": 0.21, "r12": 0.39, "r32": 0.44, "r61": 0.21}, "refractive_indices_for_light_polarised": {"at θ = 44° from z and φ = −34° from x": 3.952, "at θ = 79° from z and φ = 68° from x": 4.045, "at θ = 48° from z and φ = 167° from x": 4.188}}, "ground_state": {"method": "r²SCAN", "program": "dft", "energy_above_hull_meV_per_atom": 72, "magnetic_order": "none"}, "notes_on_the_results": {"notes": ["The electrons' response keeps r²SCAN's own gap, which is about 1.1 eV on its k-mesh, though a mesh can miss the band edges. The cell is clamped, as above its acoustic resonances, so the part that a piezoelectric strain adds is left out.", "The product n³r is largest for about the same light and field as r.", "The ratio of n³r to the clamped permittivity along the field is largest for about the same light and field as r.", "The remaining notes are on the crystal's structure and ground state.", "At its size, the gap in r²SCAN is typically 20 to 40% too narrow, by our tests, and can be under half the real one."]}, "run_times": {"this_property": ["r²SCAN DFPT Raman tensors and χ⁽²⁾ with their ground state (9 atoms, 80 k-points, 336-point k-mesh for the density and further k-points of its own for the field's response): 17 min on 16 vCPUs (Intel Xeon).", "r²SCAN DFPT Γ-point phonons, permittivity and Born charges with their ground state (9 atoms, 150 k-points, further k-points of its own for the field's response): 3.0 min on 16 vCPUs (Intel Xeon).", "Together these used 5.4 vCPU-hours."]}}